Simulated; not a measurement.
{"formula": "C3H5F5N2O2V2", "space_group": "P2_1", "property": "band gap", "method": {"name": "HSE06, without phonons or spin–orbit coupling", "program": "dft", "known_error": "In our tests on seven magnetic oxides of Ti or V, HSE06's gap was 0.9 to 2.2 eV wider than the measured one."}, "notes": ["The least direct gap is taken within one spin.", "Excitations within a partly filled d shell can absorb light far below this gap.", "Coordinates of k are in the reciprocal axes of the conventional cell.", "The remaining notes are on the crystal's structure and ground state.", "r²SCAN+rVV10 can choose the wrong magnetic order, or give one to a crystal that really has none."], "structure": {"cell": {"a": 7.009, "b": 17.201, "c": 7.254, "beta": 117.31}, "sites": [["V", "2a", 0.0669, -0.0039, 0.3483], ["V", "2a", 0.1387, 0.6001, 0.4124], ["V", "2a", 0.3381, 0.0976, 0.0751], ["V", "2a", 0.4139, 0.5, 0.1387], ["C", "2a", 0.1098, 0.8627, 0.8176], ["C", "2a", 0.1703, 0.748, 0.9719], ["C", "2a", 0.1804, 0.8139, 0.7142], ["C", "2a", 0.3109, 0.282, 0.7402], ["C", "2a", 0.3834, 0.2865, 0.4739], ["C", "2a", 0.4342, 0.3567, 0.5708], ["O", "2a", 0.0569, 0.9083, 0.2737], ["O", "2a", 0.1291, 0.6889, 0.3474], ["O", "2a", 0.2512, 0.1826, 0.0798], ["O", "2a", 0.327, 0.4142, 0.1284], ["N", "2a", 0.1049, 0.8203, 0.9758], ["N", "2a", 0.2163, 0.7432, 0.8137], ["N", "2a", 0.3083, 0.2413, 0.583], ["N", "2a", 0.3882, 0.352, 0.7348], ["H", "2a", 0.0646, 0.8428, 0.0842], ["H", "2a", 0.0642, 0.923, 0.7926], ["H", "2a", 0.1831, 0.7021, 0.0776], ["H", "2a", 0.204, 0.8228, 0.5792], ["H", "2a", 0.2682, 0.6937, 0.7736], ["H", "2a", 0.2488, 0.186, 0.5473], ["H", "2a", 0.2604, 0.2614, 0.8513], ["H", "2a", 0.3874, 0.2655, 0.3361], ["H", "2a", 0.4112, 0.3968, 0.8347], ["H", "2a", 0.4945, 0.4093, 0.5365], ["F", "2a", 0.061, 0.1095, 0.4679], ["F", "2a", 0.0807, 0.0561, 0.8442], ["F", "2a", 0.1291, 0.4902, 0.534], ["F", "2a", 0.1543, 0.542, 0.9061], ["F", "2a", 0.2733, 0.0414, 0.2713], ["F", "2a", 0.3427, 0.5549, 0.333], ["F", "2a", 0.3014, 0.9848, 0.6281], ["F", "2a", 0.3725, 0.6137, 0.6962], ["F", "2a", 0.4642, 0.9866, 0.0514], ["F", "2a", 0.4613, 0.1123, 0.8893]], "relaxed_in": "r²SCAN+rVV10", "starting_structure": "a measured one from the Crystallography Open Database"}, "values": {"band_gap_eV": 4.38, "gap_type": "between opposite spins", "valence_top_at": "Γ", "conduction_bottom_at": "zone-boundary point k = (0, 0, 0.5)", "least_direct_gap_eV": 4.44, "least_direct_gap_at": "zone-boundary point k = (0, 0, 0.5)", "sizes_of_the_largest_moments_within_atomic_spheres_μB": {"V": 0.73, "O": 0.12}}, "ground_state": {"method": "r²SCAN+rVV10", "program": "dft", "energy_above_hull_meV_per_atom": 121, "band_gap_eV": 2.01, "magnetic_order": "ferrimagnetic"}, "notes_on_the_results": {"notes": ["The valence top is in the spin of the negative moments, and the conduction bottom in the other.", "The remaining notes are on the crystal's structure and ground state.", "Its opposed V moments are equal, as in an antiferromagnet, and it counts as ferrimagnetic only because no symmetry relates their sites."]}, "run_times": {"this_property": ["HSE06 single point with band energies (76 atoms, 12 k-points, bands at 7 k-points, spin-polarised): 3.9 min on 32 vCPUs (Intel Xeon)."]}}